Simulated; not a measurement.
{"formula": "SnV2WO8", "space_group": "Cmmm", "property": "orbital make-up of the electronic states", "method": {"name": "r²SCAN+U (U = 1 eV on V and 3 eV on W), with Löwdin's projections of the states", "program": "our DFT code", "known_error": "In our tests on eleven compounds of Cr to Ni, VASP's U, which acts on other orbitals than our DFT code's, gave the d states 1 to 9 points more of the valence edge, in one made the lowest empty state another band's, and moved the d states' centre up by up to 0.4 eV and the anion's p down by up to 0.6 in the five where those were compared, while another choice of orbitals often changes a share by 10 to 60% of itself."}, "notes": ["Our DFT code projects the states on free atoms' orbitals, made orthogonal by Löwdin's method, and our own script averages over energy, so counts and shares are approximate.", "A shell's centre is the mean energy of the middle 80% of its filled states, over all its element's atoms, and its marks are the means around their 10% and 90% points. Its count includes its share of the bonds, so a formally empty shell has one too.", "What a shell has below the lowest energy that is counted, as in the 2s bands of N, O and F, is left out, so its count can be short.", "Energies are from the valence-band top, and states are counted down to −12 eV, or −17 for Sn 5s. A shell may have gaps between its marks, so its centre is a mean and needn't be a level. Weight in a distant band can pull a mark far out, and the centre too.", "The U lowers the filled states of the shell that it acts on and raises the empty ones, so these figures depend on its size.", "The shares of the highest filled and the lowest empty state are means over any states that are degenerate with them. Those within 0.3 eV can differ, since a flatter band nearby can outweigh that state.", "The rest of the states lies in shells that aren't named, such as most elements' outer s, or in no orbital, as between the atoms. Most metals' empty p shells aren't projected on, so their neighbours' counts and shares take in part of that weight.", "These states are calculated without spin–orbit coupling, which would split Sn 5p and W 5d.", "The remaining notes are on the crystal's structure and ground state.", "In our tests on oxides, the gap in r²SCAN with a U missed measured ones by 0.5 eV on average, and was about as often too wide as too narrow.", "r²SCAN+U can choose the wrong magnetic order, or give one to a crystal that really has none."], "caution": "The crystal's structure or ground state is in some doubt; see the notes after the results.", "values": {"filled_shells": {"Sn 5s": {"electrons_per_atom": 0.6, "centre_eV": -8.19, "lower_mark_eV": -9.0, "upper_mark_eV": -4.0}, "Sn 5p": {"electrons_per_atom": 0.8, "centre_eV": -5.98, "lower_mark_eV": -7.5, "upper_mark_eV": -3.7}, "V 3d": {"electrons_per_atom": 3.0, "centre_eV": -2.35, "lower_mark_eV": -6.2, "upper_mark_eV": -0.3}, "W 5d": {"electrons_per_atom": 2.9, "centre_eV": -6.38, "lower_mark_eV": -7.8, "upper_mark_eV": -3.4}, "O 2p": {"electrons_per_atom": 5.0, "centre_eV": -4.46, "lower_mark_eV": -7.1, "upper_mark_eV": -2.5}}, "shares_within_0.3_eV_of_the_valence_band_top_percent": {"V 3d": 72, "O 2p": 22, "W 5d": 3, "Sn 5p": 1, "the rest": 1}, "shares_within_0.3_eV_of_the_conduction_band_bottom_percent": {"W 5d": 59, "Sn 5s": 13, "O 2p": 12, "V 3d": 12, "the rest": 4}, "shares_of_the_highest_filled_state_percent": {"V 3d": 72, "O 2p": 26, "W 5d": 1, "the rest": 1}, "shares_of_the_lowest_empty_state_percent": {"W 5d": 57, "V 3d": 15, "Sn 5s": 14, "O 2p": 9, "the rest": 5}}, "structure": {"cell": {"a": 6.482, "b": 6.604, "c": 6.205}, "sites": [["Sn", "2a", 0, 0, 0], ["V", "4l", 0, 0.5, 0.2509], ["W", "2d", 0, 0, 0.5], ["O", "4g", 0.3065, 0, 0], ["O", "4h", 0.2931, 0, 0.5], ["O", "8n", 0, 0.197, 0.269]], "relaxed_in": "r²SCAN+U (U = 1 eV on V and 3 eV on W)", "starting_structure": "a calculated one from the Alexandria database"}, "ground_state": {"method": "r²SCAN+U", "program": "our DFT code", "energy_above_hull_meV_per_atom": 63, "magnetic_order": "antiferromagnetic"}, "notes_on_the_results": {"notes": ["The remaining notes are on the crystal's structure and ground state.", "The electrons with a U may settle in several states, and this is the lowest that a search found in this cell."]}, "run_times": {"this_property": ["Our DFT code, r²SCAN+U single point with density of states (24 atoms, 5×5×5 k-mesh, 9×9×9 k-mesh for the density of states, spin-polarised): 53 s on 16 vCPUs (AMD EPYC)."]}}